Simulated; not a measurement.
{"material": "amorphous SiO₂/largely crystalline HfO₂ with an oxide layer of 50% Li and 50% Ti", "family": "dipole layers between amorphous silica and largely crystalline hafnia", "design": {"dopant": "Li", "codopant": "Ti", "share": 50}, "added_cations_1e14_per_cm2": {"Li": 3.63, "Ti": 3.63}, "method": "Learned potentials made this structure. NEP89 quenched the two films, and PET-MAD relaxed them, and then, with every mass set to 25 u, melted the middle of the stack at 5000 K, held it at 3200 K for 4.5 ps, cooled it to 1400 K in 9 ps and then to 100 K, and relaxed it. r²SCAN at 500 eV (PAW, Γ point, dipole correction) then relaxed it for up to 12 steps, towards 0.12 eV/Å. Atoms tagged 0 stayed where the potentials put them, and those tagged 2 moved as one body. The undoped stacks' and crystalline oxides' values were calculated beforehand in the DFT code, with the same PAW files. A threshold shift is the vacuum step of a blank, which is the same stack with a layer of HfO₂, less this stack's.", "check_against_measurements": "This method missed its check: for six elements, differences between mean shifts were 0.32 V off, where 0.25 was allowed and predicting no change gives 0.44. That supports a large change's direction, and not its size. The other quantities are unchecked. No measured shift was compared for Li. Measured with Ti alone, in other stacks: about +0.25 V for 1 nm of its oxide (Maeng et al., Applied Physics Letters 96, 082905, 2010).", "limits": "There is no silicon channel, gate metal or fixed charge, and the layer was put at the interface by hand. The potentials have no explicit long-range electrostatics. PET-MAD's energies favour large dipoles more than r²SCAN's do, so it probably exaggerates differences between layers. The slab's free faces can set its gap. The melt's height is fixed by an assumed volume for each oxide, which the added thickness mostly repeats.", "note": "This is one small glass. Its step scatters from glass to glass by 0.6 to 1.2 V, depending on the layer, so only the mean of many is a prediction. A state's shares are as the DFT code divides it among the atoms, and another division would give other shares.", "zero_of_the_shifts": "The blank only adds HfO₂ to HfO₂, which should shift nothing, yet its vacuum step lies 0.26 ± 0.05 V from that of the stack with no layer, for an unknown cause. So the zero of these shifts is unsure by about that much, and those from the blank were mostly more negative than the measured ones.", "threshold_shift_of_all_cells_V": {"mean": -0.652, "standard_error": 0.075, "cells": 128, "mean_from_the_stack_with_no_layer": -0.387}, "r2SCAN": {"vacuum_step_hafnia_less_silica_eV": -0.881, "slab_gap_eV": 3.334, "highest_filled_state_shares": {"Si": 0.0, "O": 0.94, "Hf": 0.05, "Li": 0.0, "Ti": 0.0}, "lowest_empty_state_shares": {"Si": 0.0, "O": 0.18, "Hf": 0.03, "Li": 0.0, "Ti": 0.79}, "threshold_shift_V": -0.952, "largest_force_left_eV_per_angstrom": 0.101, "dopants": {"Li": {"effective_coordination_number": 3.49, "oxygen_bond_angstrom": 2.042, "share_of_its_oxygens_on_Si": 0.36, "share_of_its_oxygens_on_Hf": 0.86}, "Ti": {"effective_coordination_number": 4.07, "oxygen_bond_angstrom": 1.858, "share_of_its_oxygens_on_Si": 0.31, "share_of_its_oxygens_on_Hf": 0.69}}, "Si_O_Si_bridges": 42, "oxygens_on_one_Si": 12, "O_O_bonds": 0}, "structure_from_the_learned_potentials": {"cell_angstrom": [10.5, 10.5, 28.0], "elements": "Si O O O O Si O Si O O O O O O O O Si O O O O Si Si O Si Si Si Si O O O O O O O O O Si O O O Si Si O O O Si O Si Si Si Si O O Si O O O O O O O Si Si O O Si Si O Si O O Hf O O O Hf O O Hf O Hf Hf Hf O O O Hf Hf Hf O O O O O O O O O O O Hf O Hf Hf O O O Hf Hf O Hf O Hf O O O O O Hf Hf O O O O O Hf O O O O Hf Hf O Hf O O O O O O O Hf Hf O O O O O Li Ti O O Li O Li Ti Li Ti Ti O O", "tags": "111110011001101000000000011101110111111111001001100110110110101100000001212111111121211212121212122122221121111111212222212221112212211122221222111111111111111111", "positions_angstrom": [[1.294, 10.479, 11.625], [2.579, 7.557, 10.366], [7.624, 10.457, 12.641], [2.805, 5.478, 12.03], [3.895, 10.06, 10.293], [8.188, 0.898, 6.688], [1.486, 5.811, 5.039], [3.394, 8.73, 11.159], [0.37, 6.281, 11.593], [5.612, 6.841, 7.036], [10.018, 4.666, 8.299], [8.139, 3.482, 9.606], [0.53, 6.009, 15.792], [2.063, 1.444, 7.659], [8.668, 9.328, 10.355], [3.98, 1.221, 5.711], [5.26, 0.381, 6.281], [0.76, 6.857, 7.355], [5.217, 0.581, 7.882], [10.128, 4.132, 5.792], [8.543, 2.496, 7.015], [6.962, 6.324, 7.834], [1.515, 7.2, 5.948], [6.756, 0.891, 5.876], [4.861, 9.972, 8.99], [1.861, 6.228, 10.932], [9.46, 2.648, 10.145], [10.198, 1.384, 15.735], [9.312, 0.175, 5.714], [0.27, 10.332, 15.626], [8.322, 5.521, 11.279], [2.546, 4.559, 14.614], [3.102, 7.544, 6.162], [10.292, 10.291, 12.173], [5.742, 0.883, 15.078], [2.16, 9.212, 12.149], [6.264, 9.46, 9.628], [3.492, 1.354, 12.987], [1.295, 10.445, 9.985], [10.426, 1.888, 9.059], [6.576, 5.592, 9.212], [5.48, 3.652, 12.588], [1.259, 4.335, 5.753], [4.125, 8.691, 8.297], [1.667, 5.378, 9.591], [7.865, 5.227, 6.969], [2.407, 1.551, 6.029], [9.68, 5.008, 13.552], [9.771, 5.116, 11.918], [0.943, 5.465, 8.176], [9.067, 4.085, 7.048], [7.743, 9.176, 9.02], [6.062, 4.149, 11.194], [0.387, 9.993, 7.578], [8.807, 10.466, 11.542], [3.775, 9.64, 19.264], [1.448, 0.438, 5.333], [8.737, 1.469, 10.964], [6.645, 3.218, 13.614], [7.754, 7.709, 8.267], [4.27, 10.454, 13.028], [8.077, 10.421, 8.033], [7.301, 4.683, 10.323], [3.338, 5.48, 13.549], [0.643, 8.482, 5.396], [5.111, 9.277, 5.957], [0.287, 9.986, 5.955], [4.492, 8.036, 6.84], [2.027, 2.975, 5.295], [0.948, 0.635, 8.58], [1.867, 4.512, 7.256], [2.071, 1.294, 12.149], [8.425, 9.691, 21.422], [3.138, 1.857, 14.45], [4.544, 9.684, 22.908], [5.748, 2.642, 19.15], [7.227, 2.217, 17.832], [6.047, 0.501, 17.773], [0.746, 9.684, 18.527], [7.392, 1.363, 14.214], [3.274, 5.91, 19.329], [10.079, 8.05, 18.822], [0.59, 0.929, 22.519], [4.776, 4.392, 18.612], [7.31, 0.942, 21.139], [8.827, 9.703, 19.343], [4.697, 5.685, 16.616], [5.841, 0.937, 22.533], [6.159, 4.37, 15.667], [3.182, 6.175, 21.428], [7.673, 5.86, 15.847], [1.735, 9.677, 22.947], [7.42, 2.809, 15.92], [4.544, 6.178, 22.91], [0.469, 6.12, 18.832], [1.736, 6.174, 22.947], [9.419, 7.817, 14.259], [6.989, 6.19, 22.961], [1.739, 2.675, 22.946], [0.812, 2.531, 15.882], [4.594, 4.434, 20.945], [0.592, 7.927, 22.524], [4.59, 0.932, 20.947], [0.591, 4.427, 22.522], [10.176, 0.883, 18.906], [4.399, 2.518, 12.266], [4.547, 2.686, 22.902], [3.883, 9.388, 15.631], [1.496, 4.447, 19.055], [4.334, 7.725, 18.727], [2.992, 1.034, 17.369], [5.852, 9.694, 16.073], [0.601, 2.713, 18.913], [2.847, 2.592, 16.189], [9.837, 0.941, 20.935], [2.437, 4.406, 17.286], [9.841, 7.936, 20.94], [4.594, 7.926, 20.95], [9.794, 9.69, 22.893], [5.841, 4.437, 22.535], [8.427, 6.19, 21.428], [6.807, 4.46, 17.738], [7.312, 7.938, 21.142], [6.99, 2.688, 22.955], [6.987, 9.688, 22.952], [9.351, 1.7, 14.416], [4.378, 1.084, 18.81], [7.865, 10.036, 15.462], [2.063, 0.927, 21.131], [9.795, 6.185, 22.901], [8.526, 2.52, 19.294], [8.425, 2.691, 21.424], [3.18, 9.678, 21.43], [6.028, 8.104, 17.545], [2.61, 6.147, 16.232], [8.381, 6.466, 19.097], [9.839, 4.439, 20.939], [2.068, 7.925, 21.138], [7.312, 4.444, 21.144], [2.064, 4.426, 21.133], [9.265, 1.293, 17.121], [9.798, 2.687, 22.895], [5.843, 7.934, 22.537], [3.18, 2.678, 21.424], [4.895, 4.898, 13.545], [3.287, 2.939, 19.328], [4.545, 8.084, 12.05], [5.744, 6.192, 19.114], [4.788, 3.168, 16.714], [6.213, 9.137, 12.395], [9.428, 6.197, 15.035], [9.246, 7.963, 16.951], [2.812, 7.712, 17.402], [2.315, 9.681, 17.204], [3.255, 6.933, 14.315], [0.673, 3.914, 14.487], [4.157, 8.761, 13.946], [9.055, 4.465, 19.099], [7.072, 6.46, 17.855], [9.385, 9.107, 15.552], [5.859, 8.542, 14.315], [10.188, 3.68, 11.21]]}, "structure_after_r2SCAN": {"cell_angstrom": [10.5, 10.5, 28.0], "elements": "Si O O O O Si O Si O O O O O O O O Si O O O O Si Si O Si Si Si Si O O O O O O O O O Si O O O Si Si O O O Si O Si Si Si Si O O Si O O O O O O O Si Si O O Si Si O Si O O Hf O O O Hf O O Hf O Hf Hf Hf O O O Hf Hf Hf O O O O O O O O O O O Hf O Hf Hf O O O Hf Hf O Hf O Hf O O O O O Hf Hf O O O O O Hf O O O O Hf Hf O Hf O O O O O O O Hf Hf O O O O O Li Ti O O Li O Li Ti Li Ti Ti O O", "tags": "111110011001101000000000011101110111111111001001100110110110101100000001212111111121211212121212122122221121111111212222212221112212211122221222111111111111111111", "positions_angstrom": [[1.338, 10.441, 11.615], [2.619, 7.517, 10.361], [7.677, 10.388, 12.626], [2.852, 5.413, 12.0], [3.908, 10.042, 10.298], [8.188, 0.898, 6.688], [1.486, 5.811, 5.039], [3.434, 8.689, 11.154], [0.413, 6.236, 11.594], [5.612, 6.841, 7.036], [10.018, 4.666, 8.299], [8.166, 3.452, 9.594], [0.646, 5.882, 15.763], [2.063, 1.444, 7.659], [8.697, 9.303, 10.329], [3.98, 1.221, 5.711], [5.26, 0.381, 6.281], [0.76, 6.857, 7.355], [5.217, 0.581, 7.882], [10.128, 4.132, 5.792], [8.543, 2.496, 7.015], [6.962, 6.324, 7.834], [1.515, 7.2, 5.948], [6.756, 0.891, 5.876], [4.861, 9.972, 8.99], [1.9, 6.19, 10.926], [9.477, 2.619, 10.145], [10.334, 1.286, 15.691], [9.312, 0.175, 5.714], [0.426, 10.244, 15.549], [8.37, 5.476, 11.283], [2.635, 4.46, 14.575], [3.102, 7.544, 6.162], [10.336, 10.249, 12.156], [5.864, 0.767, 15.061], [2.185, 9.158, 12.126], [6.269, 9.451, 9.61], [3.571, 1.269, 12.974], [1.318, 10.446, 9.975], [10.424, 1.877, 9.035], [6.616, 5.587, 9.22], [5.553, 3.561, 12.564], [1.259, 4.335, 5.753], [4.125, 8.691, 8.297], [1.683, 5.363, 9.574], [7.865, 5.227, 6.969], [2.407, 1.551, 6.029], [9.754, 4.925, 13.545], [9.82, 5.065, 11.919], [0.943, 5.465, 8.176], [9.067, 4.085, 7.048], [7.749, 9.172, 9.013], [6.112, 4.088, 11.172], [0.387, 9.993, 7.578], [8.853, 10.424, 11.526], [3.92, 9.513, 19.222], [1.448, 0.438, 5.333], [8.768, 1.432, 10.96], [6.72, 3.129, 13.591], [7.754, 7.709, 8.267], [4.325, 10.356, 13.015], [8.077, 10.421, 8.033], [7.342, 4.658, 10.317], [3.408, 5.39, 13.51], [0.643, 8.482, 5.396], [5.111, 9.277, 5.957], [0.287, 9.986, 5.955], [4.492, 8.036, 6.84], [2.027, 2.975, 5.295], [0.948, 0.635, 8.58], [1.867, 4.512, 7.256], [2.137, 1.232, 12.158], [8.581, 9.561, 21.39], [3.255, 1.763, 14.444], [4.701, 9.554, 22.877], [5.887, 2.519, 19.115], [7.357, 2.102, 17.798], [6.181, 0.382, 17.74], [0.89, 9.573, 18.494], [7.504, 1.288, 14.211], [3.417, 5.778, 19.302], [10.228, 7.938, 18.782], [0.747, 0.8, 22.488], [4.91, 4.267, 18.607], [7.466, 0.812, 21.107], [8.969, 9.57, 19.297], [4.82, 5.588, 16.57], [5.998, 0.807, 22.501], [6.274, 4.27, 15.643], [3.338, 6.046, 21.396], [7.798, 5.758, 15.83], [1.892, 9.548, 22.915], [7.539, 2.706, 15.892], [4.701, 6.049, 22.878], [0.62, 6.011, 18.811], [1.893, 6.045, 22.915], [9.562, 7.72, 14.208], [7.146, 6.061, 22.929], [1.896, 2.546, 22.914], [0.936, 2.439, 15.863], [4.751, 4.305, 20.913], [0.749, 7.798, 22.492], [4.747, 0.802, 20.916], [0.748, 4.298, 22.491], [10.31, 0.765, 18.869], [4.485, 2.417, 12.24], [4.704, 2.557, 22.87], [4.023, 9.268, 15.63], [1.628, 4.326, 19.035], [4.466, 7.603, 18.698], [3.14, 0.926, 17.345], [5.995, 9.582, 16.04], [0.754, 2.578, 18.887], [2.969, 2.488, 16.185], [9.994, 0.812, 20.904], [2.563, 4.302, 17.258], [9.998, 7.806, 20.908], [4.751, 7.797, 20.918], [9.951, 9.561, 22.862], [5.998, 4.308, 22.503], [8.584, 6.061, 21.396], [6.928, 4.345, 17.706], [7.469, 7.809, 21.111], [7.147, 2.559, 22.923], [7.144, 9.559, 22.92], [9.472, 1.612, 14.383], [4.519, 0.956, 18.779], [7.998, 9.922, 15.433], [2.22, 0.798, 21.1], [9.952, 6.056, 22.869], [8.665, 2.386, 19.257], [8.582, 2.562, 21.392], [3.337, 9.548, 21.398], [6.151, 7.981, 17.512], [2.747, 6.037, 16.206], [8.526, 6.346, 19.048], [9.996, 4.309, 20.907], [2.224, 7.796, 21.106], [7.468, 4.314, 21.112], [2.22, 4.297, 21.101], [9.406, 1.168, 17.077], [9.954, 2.557, 22.864], [6.0, 7.805, 22.505], [3.336, 2.549, 21.393], [4.962, 4.81, 13.498], [3.427, 2.823, 19.295], [4.6, 8.023, 12.01], [5.882, 6.071, 19.093], [4.912, 3.072, 16.677], [6.287, 9.055, 12.36], [9.542, 6.127, 15.036], [9.453, 7.858, 16.88], [2.935, 7.587, 17.389], [2.464, 9.572, 17.192], [3.354, 6.838, 14.288], [0.758, 3.859, 14.527], [4.263, 8.665, 13.935], [9.177, 4.333, 19.054], [7.193, 6.336, 17.833], [9.54, 9.018, 15.494], [5.976, 8.452, 14.264], [10.228, 3.64, 11.193]]}, "run_times": ["melt and quench of 2 cells with the learned potential PET-MAD, 64 runs (162 atoms): 2,114 to 5,623 s each on 4 vCPUs (AMD EPYC, Intel Xeon).", "r²SCAN relaxation, 128 runs (162 atoms): 72 to 1,006 s each on 16 vCPUs (AMD EPYC, Intel Xeon).", "HSE06 single point, 4 runs (162 atoms): 407 to 1,090 s each on 16 vCPUs (AMD EPYC, Intel Xeon)."]}